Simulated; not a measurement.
{"formula": "Ag8SiS6", "space_group": "Pna2_1", "property": "effective masses", "method": {"name": "r²SCAN without spin–orbit coupling or phonons, as the bare bands' conductivity masses, averaged over each edge's carriers at 300 K", "program": "The DFT code and BoltzTraP2 26.3.1", "known_error": "In our tests against HSE06 with spin–orbit coupling, r²SCAN's mean masses were 8% off for the electrons of 12 semiconductors and 13% off for the holes of nine, which were mostly too light."}, "notes": ["A carrier's mass is the harmonic mean over directions.", "The distance to the next band is the least at one k-point, among the states within 0.1 eV of the edge.", "The remaining notes are on the crystal's structure and ground state.", "r²SCAN puts Cu's and Ag's filled d levels too high, so such a compound's gap is typically 0.6 to 1.1 eV too narrow, and can close."], "structure": {"cell": {"a": 15.086, "b": 7.465, "c": 10.569}, "sites": [["Ag", "4a", 0.0124, 0.0159, 0], ["Ag", "4a", 0.0614, 0.2336, 0.2249], ["Ag", "4a", 0.0683, 0.5719, 0.9067], ["Ag", "4a", 0.0888, 0.608, 0.5811], ["Ag", "4a", 0.1326, 0.2696, 0.7566], ["Ag", "4a", 0.2242, 0.0029, 0.9704], ["Ag", "4a", 0.231, 0.8769, 0.5771], ["Ag", "4a", 0.2402, 0.6304, 0.7919], ["Si", "4a", 0.1233, 0.7325, 0.2379], ["S", "4a", 0.0075, 0.728, 0.1216], ["S", "4a", 0.1134, 0.8259, 0.7562], ["S", "4a", 0.1203, 0.2692, 0.994], ["S", "4a", 0.1215, 0.5024, 0.3589], ["S", "4a", 0.1277, 0.9646, 0.3581], ["S", "4a", 0.2359, 0.7283, 0.1165]], "relaxed_in": "r²SCAN", "starting_structure": "a calculated one from the Materials Project"}, "values": {"electron_mass_mₑ": 0.25, "electron_masses_by_direction_mₑ": {"along a": 0.24, "along c": 0.25, "along b": 0.27}, "electron_density_of_states_mass_mₑ": 0.24, "effective_density_of_conduction_states_at_300_K_per_cm3": 3e+18, "conduction_bottom_at": "Γ", "distance_to_the_next_conduction_band_eV": 0.91, "hole_mass_mₑ": 2.6, "hole_masses_by_direction_mₑ": {"along c": 1.6, "along a": 3.5, "along b": 4.0}, "hole_density_of_states_mass_mₑ": 2.5, "effective_density_of_valence_states_at_300_K_per_cm3": 9.8e+19, "valence_top_at": "Γ", "distance_to_the_next_valence_band_eV": 0.0}, "ground_state": {"method": "r²SCAN", "program": "dft", "energy_above_hull_meV_per_atom": 0, "magnetic_order": "none"}, "run_times": {"this_property": ["r²SCAN single point with band energies, 8 runs (60 atoms, 12 k-points): from 69 s (bands at 16 k-points) to 13 min (bands at 203 k-points) on 16 vCPUs (Intel Xeon), summing to 64 min.", "BoltzTraP2, band interpolation and Boltzmann transport (60 atoms, 13 bands, 354 irreducible k-points): 4 s on 4 vCPUs (Intel Xeon).", "Together these used 17 vCPU-hours."]}}